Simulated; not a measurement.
{"what": "Modifying a surface, as before an etch: added Cl, on bare 4H-SiC(11-20)", "coverage": "20 Cl atoms in the cell, which is 18.6 per nm², or 10 for each (1×1) cell of the unreconstructed face", "series": "The coverage changes, through 2, 4, 8, 12, 16 and 20 in the cell.", "method": "Plane-wave PAW DFT in our DFT code, with a smooth cutoff centred on 570 eV, a Γ-centred 3×3 mesh, a dipole correction, and Gaussian smearing of 0.02 eV, extrapolated to zero. Slabs and gases were relaxed in r²SCAN+rVV10. RPBE, rev-vdW-DF2 and HSE06 are single points on the r²SCAN+rVV10 structures and lattice, and of those only rev-vdW-DF2 has dispersion. The cell keeps the untreated lattice, so a modified layer can be strained. Energies have no zero-point, thermal or spin–orbit terms, and none is a barrier. Each slab's energy had a search for lower electronic states, spin-polarised ones included (a lighter one in HSE06). Each gas is the lowest of a few shapes, in each functional's own lowest spin, which needn't be the measured ground state.", "starting_surface": "C₅₆Si₅₆, over 107.2 Å². The slab was cut from the bulk crystal, with 7 atomic layers and a bare, relaxed back. The lowest 3 are held. The best arrangements from annealing with the learned potential PET-MAD-S were at most 0.01 eV lower in DFT.", "search": "Basin hopping with short anneals, on the learned potentials PET-MAD-XS and PET-MAD-S (1.6), which have no spin, tried 19,087 structures, with the added atoms on the surface, in its bonds and beneath it. From the lowest, 200 more were tried on another learned potential. In at least one round the lowest there didn't count, as part of its layer had come off or stood too high. The lowest structures with other added elements were also tried here, first on a learned potential. The structure shown was missed by this coverage's own search, and made from the lowest with another element in the added one's place. The surface's own atoms could move, but none was added or lost. A structure didn't count if a molecule had come off, if two like added atoms had bonded, if one lay among the held atoms, or if it stood over 6 Å above the starting top. As that limit had refused lower structures here, a last search of 4,030 more, and then on the other potential, allowed 9 Å. DFT calculated 25 of them and relaxed 16, with PET-MAD-S choosing the optimiser's steps. DFT ranked them without spin, apart from the few that had a search for lower states, and then tried 1 of the others again with spin. The lowest in this cell needn't be the real surface's form, nor one that it can reach.", "known_errors": "This kind's check against measurements passed for structures, and missed for energies and levels. In r²SCAN+rVV10, 25 bond lengths of adatoms on metals, Si and Ge were off by a mean 1.3% (0.03 Å), and the commonest site was right in all 30 layers, though for I on Ni(100) the lowest structure was a rebuilt one, and not the measured overlayer. It overbound H, O, Cl and I on metals by a mean 12% of the bond to the free atom (0.41 eV in 14 cases, against a mark of 8%), and by 28% in the four with a halogen. On those 14, rev-vdW-DF2 erred by 12% and RPBE by 5%. They take the lowest calculated coverage, which can be below the measured one. In r²SCAN+rVV10, eight changes of a work function, ionisation energy or electron affinity were off by a mean 38% (0.51 eV, against a mark of 25%), and 11 of 12 measured signs were right. The largest error was 87% (2.6 eV), for O on diamond, where the search found a rebuilt layer that the real surface needn't have. No binding energy was checked on a semiconductor. Against nine measured enthalpies of reactions among main-group gases, the bare electronic energies were off by a mean 2% (0.16 eV) in r²SCAN+rVV10, 8% in RPBE, 5% in rev-vdW-DF2 and 2% in HSE06. Against four of tungsten's fluorides, which also lack spin–orbit coupling, r²SCAN+rVV10 overbound by a mean 7% (0.9 eV). Removal energies haven't been checked against measurements, and aren't etch rates. They can jump by several eV between coverages, with how well the hole heals. Of about 1,600 whose remaining atoms another calculation also reached, a fifth were over 10% lower with the rest in its lowest known form. RPBE's removal energies can be far below the others'. In one test each on Si, TiN and HfO₂, relaxing the slabs in RPBE at its own volume raised them by 1, 5 and 19% (up to 0.65 eV), which closed under a fifth of that difference. A second search, twice as hard and from another seed, ended over 0.05 eV a cell above or below the first in 3 of 78 plain overlayers, and in 33 of 76 rebuilt layers. Those 33 differed by a median 3% of the mean reaction energy (0.04 eV), and four by over 10%. On the same structures and one k-point, VASP differed from our DFT code by a mean 0.7% in both 173 reaction energies (0.01 eV) and 100 removal energies (0.03 eV). Lower structures can still have been missed. A rebuilt layer's shift of levels depends on the structure that its search ended in, which all the methods share. In 76 such layers a second search moved it by a mean 22% (0.24 eV) in r²SCAN+rVV10, and by up to 2 eV, with a change of sign. It moved 78 plain overlayers' shifts by a mean 4%, and seven of those by 0.05 to 0.5 eV.", "lowest_structure_in_r²SCAN+rVV10": "Back bonds broken in the cell: 15. Added atoms that lie beneath a neighbour: 1. Atoms other than H, N, O, S and halogens that lie over 1.2 Å from the starting places that they best match: 4 C (up to 5.2 Å; 2 lifted by over 1.5 Å, and at most 2.8) and 3 Si (up to 5.7 Å; 3 lifted by over 1.5 Å, and at most 4.5). New bonds among the surface's own atoms: 3 C–Si and 4 C–C.", "reaction_energies_eV (negative is downhill)": [{"reaction": "1/2 Cl₂(g) → Cl(surface)", "mean_from_the_starting_surface": {"r²SCAN+rVV10": -1.66, "RPBE": -1.15, "rev-vdW-DF2": -1.53, "HSE06": -1.4}, "methods_on_its_sign": "they agree", "mean_from_16_to_20_in_the_cell": {"r²SCAN+rVV10": -0.57, "RPBE": -0.03, "rev-vdW-DF2": -0.56, "HSE06": -0.27}}, {"reaction": "Cl(g) → Cl(surface)", "mean_from_the_starting_surface": {"r²SCAN+rVV10": -2.97, "RPBE": -2.44, "rev-vdW-DF2": -2.94, "HSE06": -2.71}, "methods_on_its_sign": "they agree"}, {"reaction": "HCl(g) → Cl(surface) + 1/2 H₂(g)", "mean_from_the_starting_surface": {"r²SCAN+rVV10": -0.7, "RPBE": -0.24, "rev-vdW-DF2": -0.67, "HSE06": -0.42}, "methods_on_its_sign": "they agree"}], "taking_off_an_atom": {"about": "The energy to take one atom of the surface into the gas, alone or with ligands from within 5 Å. PET-MAD-S ranked up to 12 unlike atoms that have enough within that reach, mostly with only their own and the nearest others, and DFT relaxed what the easiest of those left behind. That had no further search, so each value is an upper bound on its reaction's energy in this cell. A lone atom was taken from a modified site. Bonds and moves are net changes, since a like atom can drop into the hole. Only these products were tried.", "from_this_surface": [{"leaves_as": "SiCl₃(g)", "its_unpaired_electrons_in_r²SCAN+rVV10": 1, "energy_eV": {"r²SCAN+rVV10": 1.54, "RPBE": -0.05, "rev-vdW-DF2": 1.55, "HSE06": 0.93}, "methods_on_the_sign": "they disagree, though the two with dispersion agree", "bonds_cut": {"C–Si": 1}, "its_ligands": "It had 3 of its 3 ligands already.", "atoms_tried": 3, "largest_move_of_the_rest_Å": 1.86}, {"leaves_as": "SiCl₄(g)", "its_unpaired_electrons_in_r²SCAN+rVV10": 0, "energy_eV": {"r²SCAN+rVV10": -0.07, "RPBE": -1.61, "rev-vdW-DF2": 0.08, "HSE06": -1.01}, "methods_on_the_sign": "they disagree", "bonds_cut": {"C–Si": 1, "C–Cl": 1}, "its_ligands": "It had 3 of its 4 ligands, and took 1 from other atoms.", "atoms_tried": 3, "largest_move_of_the_rest_Å": 1.35}, {"leaves_as": "CCl₄(g)", "its_unpaired_electrons_in_r²SCAN+rVV10": 0, "energy_eV": {"r²SCAN+rVV10": 3.61, "RPBE": 0.75, "rev-vdW-DF2": 3.28, "HSE06": 2.27}, "methods_on_the_sign": "they agree", "bonds_cut": {"C–Si": 1, "C–C": 1, "C–Cl": 1, "Si–Cl": 2}, "net_bonds_gained_by_the_rest": {"C–Si": 2}, "its_ligands": "It had 1 of its 4 ligands, and took 3 from other atoms.", "atoms_tried": 6, "largest_move_of_the_rest_Å": 3.03}], "from_the_starting_surface": [{"leaves_as": "Si(g)", "its_unpaired_electrons_in_r²SCAN+rVV10": 2, "energy_eV": {"r²SCAN+rVV10": 7.31, "RPBE": 6.17, "rev-vdW-DF2": 6.78, "HSE06": 7.17}, "methods_on_the_sign": "they agree", "bonds_cut": {"C–Si": 3}, "net_bonds_gained_by_the_rest": {"C–C": 2, "C–Si": -2}, "atoms_tried": 3, "largest_move_of_the_rest_Å": 2.42, "with_the_rest_in_its_lowest_known_form": {"about": "Another calculation reached a lower structure of the remaining atoms, by taking SiS off the surface with added S (1 in the cell). Getting there from this one may take several hops, which weren't calculated.", "energy_eV": {"r²SCAN+rVV10": 7.08, "RPBE": 5.91, "rev-vdW-DF2": 6.54, "HSE06": 6.98}}}]}, "the_modified_layer": {"about": "All in r²SCAN+rVV10, as means over each group. For the surface's own atoms, two numbers are the values before and after the modification. Bonds are judged by distance. A back bond joins two of the starting surface's atoms, other than H and terminal groups, and counts as broken once it's 25% longer or another atom has gone into it. ICOHP (more negative for a stronger covalent bond, and not a bond energy) and the bond order ICOBI come from our DFT code's own, still provisional projection, and compare only between bonds of the same elements. Bader's charges are left out where their basins are in doubt. Löwdin's depend on the projection, and show only trends.", "added_atoms": [{"atoms": "13 Cl, bonded to 1 Si", "height_over_those_Å": 1.12, "Bader_charge_e": -0.76, "Löwdin_charge_e": -0.19, "Cl–Si": {"length_Å": 2.033, "ICOHP_eV": -7.67, "ICOBI": 0.9}}, {"atoms": "3 Cl, bonded to 2 Si", "height_over_those_Å": 1.01, "Bader_charge_e": -0.81, "Löwdin_charge_e": -0.01, "Cl–Si": {"length_Å": 2.199, "range_Å": [2.13, 2.28], "ICOHP_eV": -5.15, "ICOBI": 0.59}}, {"atoms": "3 Cl, bonded to 1 C", "height_over_those_Å": 1.34, "Bader_charge_e": -0.24, "Löwdin_charge_e": 0.04, "Cl–C": {"length_Å": 1.797, "range_Å": [1.75, 1.83], "ICOHP_eV": -7.63, "ICOBI": 0.95}}, {"atoms": "1 Cl, bonded to 1 Si, with at least one of those over 0.6 Å above it", "height_over_those_Å": -0.87, "Bader_charge_e": -0.76, "Löwdin_charge_e": -0.2, "Cl–Si": {"length_Å": 2.028, "ICOHP_eV": -7.66, "ICOBI": 0.9}}], "lowest_and_highest_added_atom_over_the_starting_top_Å": [0.03, 5.34], "mean_distance_to_the_nearest_like_added_atom_Å": {"Cl": 3.07}, "the_surface's_atoms": [{"atoms": "2 C, bonded to 1 Cl of the added atoms", "rise_Å": -0.07, "Bader_charge_e": [-2.78, -1.92], "change_of_Löwdin_charge_e": 0.31, "back_bonds_an_atom": {"before": 3.0, "kept": 3.0}, "kept_back_bonds": {"to": "Si", "length_Å": [1.799, 1.894], "ICOHP_eV": [-8.53, -6.89], "ICOBI": [1.011, 0.785]}}, {"atoms": "1 lifted C, bonded to 1 Cl of the added atoms", "rise_Å": 2.42, "Bader_charge_e": [-2.78, -0.56], "change_of_Löwdin_charge_e": 0.81, "back_bonds_an_atom": {"before": 3.0, "kept": 0.0, "broken": 3.0, "new": {"Si": 1.0, "C": 1.0}}}, {"atoms": "7 Si, bonded to 1 Cl of the added atoms", "rise_Å": 0.01, "Bader_charge_e": [2.84, 2.89], "change_of_Löwdin_charge_e": -0.04, "back_bonds_an_atom": {"before": 3.6, "kept": 3.0, "broken": 0.6}, "kept_back_bonds": {"to": "C", "length_Å": [1.848, 1.857], "ICOHP_eV": [-7.66, -7.41], "ICOBI": [0.895, 0.854]}}, {"atoms": "2 Si, bonded to 2 Cl of the added atoms", "rise_Å": 0.3, "Bader_charge_e": [2.74, 2.89], "change_of_Löwdin_charge_e": -0.03, "back_bonds_an_atom": {"before": 3.0, "kept": 2.0, "broken": 1.0}, "kept_back_bonds": {"to": "C", "length_Å": [1.802, 1.859], "ICOHP_eV": [-8.3, -7.36], "ICOBI": [1.01, 0.87]}}, {"atoms": "3 lifted Si, bonded to 3 Cl of the added atoms", "rise_Å": 4.01, "Bader_charge_e": [2.75, 2.97], "change_of_Löwdin_charge_e": -0.05, "back_bonds_an_atom": {"before": 3.0, "kept": 0.0, "broken": 3.0, "new": {"C": 1.0}}}], "broken_back_bonds_in_the_cell": 15}, "levels_eV": {"about": "The edges are the highest filled and lowest empty levels on the mesh, from the vacuum over the top face. The whole slab's are often states of its untreated back, so the upper half's take only levels with a third or more of their weight above about the starting slab's middle, and can jump by 1 eV or more as a level crosses that share. They are a thin slab's, which may be surface states, and aren't the bulk's ionisation energy or electron affinity.", "edges": {"r²SCAN+rVV10": {"before": {"whole_slab": [-5.64, -4.63], "upper_half": [-5.64, -4.63]}, "after": {"whole_slab": [-5.62, -4.75], "upper_half": [-5.62, -3.99]}}, "HSE06": {"before": {"whole_slab": [-5.95, -4.39], "upper_half": [-5.95, -4.39]}, "after": {"whole_slab": [-6.03, -4.62], "upper_half": [-6.03, -3.73]}}}, "rise_of_the_vacuum_level_over_the_held_atoms'_potential": {"r²SCAN+rVV10": 0.28, "RPBE": 0.3, "rev-vdW-DF2": 0.21, "HSE06": 0.39}}, "other_structures": {"others_that_r²SCAN+rVV10_relaxed_to_within_0.01_to_0.2_eV_a_cell": 2, "some_with_other_sites_or_bonds (which needn't be the next lowest)": [{"r²SCAN+rVV10_energy_above_this_one_eV_a_cell": 1.58, "added_atoms": "15 Cl bonded to 1 Si; 2 Cl bonded to 1 C; 2 Cl bonded to 2 Si; 1 Cl bonded to 1 C and 1 Si, with at least one of those over 0.6 Å above it. Broken bonds of the surface's own: 15. New ones: 6."}]}, "structure": {"about": "Relaxed in r²SCAN+rVV10, in Cartesian Å, and without its 64 deepest atoms.", "cell": [[10.652, 0.0, 0.0], [0.0, 10.068, 0.0], [0.0, 0.0, 29.0]], "added": ["Cl 1.72 0.82 16.63", "Cl 7.11 8.56 16.59", "Cl 3.19 3.78 16.50", "Cl 5.11 1.26 16.44", "Cl 10.25 7.95 15.81", "Cl 3.73 8.61 15.67", "Cl 8.67 0.67 14.68", "Cl 7.83 6.09 14.67", "Cl 0.94 3.86 14.28", "Cl 4.10 4.74 13.65", "Cl 2.36 7.96 13.14", "Cl 8.13 3.31 13.09", "Cl 0.56 0.46 13.09", "Cl 6.04 0.87 13.08", "Cl 5.30 7.68 12.97", "Cl 10.01 7.06 12.52", "Cl 7.18 5.84 11.52", "Cl 1.81 5.51 11.43", "Cl 10.64 3.12 11.42", "Cl 5.33 3.31 11.32"], "others": ["Si 3.43 0.55 15.54", "Si 8.35 8.02 15.09", "Si 2.91 3.35 14.52", "C 3.21 1.56 13.96", "C 8.34 9.31 13.71", "C 3.26 1.12 12.70", "C 8.21 9.36 12.37", "C 3.47 0.62 11.50", "Si 8.61 2.33 11.39", "C 8.70 0.42 11.37", "Si 5.28 0.15 11.33", "Si 7.30 8.01 11.29", "C 5.48 8.35 11.28", "Si 10.52 9.97 11.27", "Si 1.78 7.63 11.25", "C 0.00 8.08 11.17", "Si 2.62 0.05 9.87", "C 2.71 8.21 9.81", "C 7.98 3.10 9.79", "C 0.82 0.60 9.79", "Si 4.48 7.49 9.76", "C 6.16 0.66 9.75", "Si 7.94 0.00 9.66", "C 8.04 8.21 9.65", "Si 6.19 2.54 9.64", "C 2.62 3.13 9.64", "Si 8.13 5.00 9.61", "Si 9.77 7.46 9.61", "C 4.39 5.73 9.61", "C 9.73 5.67 9.59", "Si 0.99 2.47 9.57", "Si 2.81 4.92 9.55", "C 3.51 0.60 8.27", "C 5.34 8.19 8.22", "Si 3.53 2.51 8.22", "Si 5.30 5.06 8.21", "Si 5.29 10.06 8.20", "C 7.09 5.63 8.20", "Si 1.81 7.54 8.20", "Si 10.65 5.04 8.19", "C 8.87 0.63 8.19", "Si 7.10 7.53 8.18", "C 1.77 5.66 8.18", "Si 8.88 2.50 8.18", "Si 10.64 10.04 8.18", "C 10.63 3.13 8.17", "C 5.31 3.16 8.16", "C 0.04 8.18 8.16"]}, "second_code": {"method": "r²SCAN+rVV10 single points on the same structures, in our DFT code and in VASP (600 eV), in eV. Both use one k-point, so they compare the codes and aren't converged values.", "1/2 Cl₂(g) → Cl(surface)": {"our DFT code": -1.66, "VASP": -1.66}, "taking off SiCl₄(g)": {"our DFT code": -0.07, "VASP": -0.04}}, "run_times": ["r²SCAN+rVV10 relaxation of the starting surface in our DFT code, with other functionals' single points (112 atoms): 855 s on 16 vCPUs (Intel Xeon).", "r²SCAN+rVV10 relaxations of a gas in our DFT code, with other functionals' single points, 8 runs (1 to 5 atoms): 29 to 470 s each on 8 vCPUs (AMD EPYC).", "relaxations with the treatment undone, on the learned potential PET-MAD-S (1.6): 34 s on 16 vCPUs (AMD EPYC 9755).", "r²SCAN+rVV10 relaxations of the surfaces that products leave behind, in our DFT code, with other functionals' single points, 2 runs (111 to 128 atoms): 4,092 to 5,165 s each on 16 vCPUs (AMD EPYC 9755, Intel Xeon).", "HSE06 single points in our DFT code, from r²SCAN+rVV10's states, 2 runs (112 to 132 atoms): 55 to 130 s each on one H100.", "basin hopping on the learned potentials PET-MAD-XS and PET-MAD-S (1.6), 3 runs (132 atoms): 2,194 to 6,686 s each on 16 vCPUs (AMD EPYC, Intel Xeon).", "relaxations with a learned potential, and not DFT, 7 runs (132 atoms): 1 to 39 s each on one shared H100.", "r²SCAN+rVV10 relaxations of a coverage's candidates in our DFT code, with other functionals' single points, 4 runs (132 atoms): 1,539 to 9,068 s each on 16 vCPUs (AMD EPYC 9755, Intel Xeon, Intel Xeon 6975P-C).", "single point with r²SCAN+rVV10 in our DFT code, 3 runs (112 to 132 atoms): 53 to 217 s each on 16 vCPUs (AMD EPYC, AMD EPYC 9755)."]}